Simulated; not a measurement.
{"formula": "Fe2NiPt", "space_group": "Pmmm", "property": "orbital make-up of the electronic states", "method": {"name": "r²SCAN, with Löwdin's projections of the states", "program": "our DFT code", "known_error": "In our tests on 61 crystals, our DFT code and VASP agreed within 0.05 eV on a centre and 1 point on a share nine times in ten, but another choice of orbitals often changes a share by 10 to 60% of itself, and typically moves a centre by 0.1 eV, or by 0.3 for an early metal's d and 0.7 for a metal's p."}, "notes": ["Our DFT code projects the states on free atoms' orbitals, made orthogonal by Löwdin's method, and our own script averages over energy, so counts and shares are approximate.", "A shell's centre is the mean energy of the middle 80% of its filled states, over all its element's atoms, and its marks are the means around their 10% and 90% points. Its count includes its share of the bonds, so a formally empty shell has one too.", "Energies are from the Fermi level, and states are counted down to −12 eV. A shell may have gaps between its marks, so its centre is a mean and needn't be a level. Weight in a distant band can pull a mark far out, and the centre too.", "Densities of states are of both spins, and are converged to about 5%, except beside narrow peaks and in dips. Those at the Fermi level are averaged over about 0.1 eV, so beside a steep edge they take in its tail.", "The rest of the states lies in shells that aren't named, such as most elements' outer s, or in no orbital, as between the atoms. Most metals' empty p shells aren't projected on, so their neighbours' counts and shares take in part of that weight.", "These states are calculated without spin–orbit coupling, which would split Pt 5d.", "The remaining notes are on the crystal's structure and ground state.", "r²SCAN puts the magnetic metals Cr, Fe and Co too low in energy beside many of their compounds, so one that has been made can seem unstable, most of all where that element is among its competing phases.", "r²SCAN can give a metal moments that are too large, or that the real one lacks, and can choose the wrong order."], "structure": {"cell": {"a": 2.663, "b": 3.624, "c": 5.236}, "sites": [["Fe", "2q", 0, 0, 0.2332], ["Ni", "1f", 0.5, 0.5, 0], ["Pt", "1h", 0.5, 0.5, 0.5]], "relaxed_in": "r²SCAN", "starting_structure": "a calculated one from the Alexandria database"}, "values": {"filled_shells": {"Fe 3d": {"electrons_per_atom": 6.6, "centre_eV": -3.13, "lower_mark_eV": -5.3, "upper_mark_eV": -0.8}, "Ni 3d": {"electrons_per_atom": 8.8, "centre_eV": -2.26, "lower_mark_eV": -4.2, "upper_mark_eV": -1.0}, "Pt 5d": {"electrons_per_atom": 9.1, "centre_eV": -3.94, "lower_mark_eV": -6.0, "upper_mark_eV": -1.4}}, "states_at_the_fermi_level_per_eV_per_atom": 0.61, "mean_states_per_eV_per_atom_in_ranges_from_the_fermi_level": {"−1.5 to 0 eV": 1.04, "−0.3 to 0 eV": 0.72, "0 to 0.3 eV": 0.53, "0 to 1.5 eV": 0.76}, "shares_at_the_fermi_level_percent": {"Fe 3d": 58, "Ni 3d": 16, "Pt 5d": 8, "the rest": 18}, "states_at_the_fermi_level_per_eV_per_atom_of_its_element": {"Fe 3d": 0.71, "Ni 3d": 0.39, "Pt 5d": 0.19}}, "ground_state": {"method": "r²SCAN", "program": "our DFT code", "energy_above_hull_meV_per_atom": 28, "magnetic_order": "ferromagnetic"}, "notes_on_the_results": {"notes": ["Within 1.5 eV of the Fermi level the density of states, per eV and atom and averaged over about 0.1 eV, is highest (1.81) at the lower end of that range. Within 1.5 eV of the Fermi level it is lowest (0.40) at +0.45 eV.", "The remaining notes are on the crystal's structure and ground state.", "The crystal lies 28 meV per atom above another structure of this formula, one from Alexandria in space group P4/mmm."]}, "run_times": {"this_property": ["Our DFT code, r²SCAN single point with density of states (4 atoms, 910 k-points, 5,850-point k-mesh for the density of states, spin-polarised): 40 s on 16 vCPUs (Intel Xeon)."]}}